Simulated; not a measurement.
{"formula": "LiYb3Cd2", "space_group": "P-3m1", "property": "relaxed structure and formation energy", "method": {"name": "r²SCAN", "program": "dft", "known_error": "On alloys and other crystals with few anions or none in our tests, it missed measured formation enthalpies by 0.05 eV per atom and volumes by 1.5% on average. Its competing phases and elements may have used any of our builds. Put on one zero, their energies agreed within 0.13 meV per atom in nine of ten, but about one magnetic run in fifty ended in another state."}, "notes": ["A learned potential took the relaxation's first steps, and DFT finished it. No distortion of lower symmetry was looked for, except any that an order of spins or orbitals brings, so the crystal may be unstable against one.", "The values with spin–orbit coupling rest on a further run, with no atom moved. All the others leave it out.", "The hull is built from a list of measured and predicted phases of these elements, in the same method. Most of those were relaxed by a learned potential and then loosely by DFT, which in a few left the potential's cell as it was.", "The states at the Fermi level are averaged over about 0.1 eV.", "A label such as Yb1 counts that element's sites, in the structure's order.", "The formation energy is relative to bcc Li, fcc Yb and hcp Cd.", "Our list of phases has no other structure of this formula, so none was compared.", "r²SCAN binds trivalent Yb too weakly, by about 0.6 eV for each Yb atom beyond its usual error, and divalent YbCl₂ by 0.4, in our tests against measurement. It also puts Yb's filled 4f levels too high, which narrows the gap of a compound of divalent Yb or closes it."], "structure": {"cell": {"a": 5.313, "c": 6.516}, "sites": [["Li", "1a", 0, 0, 0], ["Yb", "1b", 0, 0, 0.5], ["Yb", "2d", "1/3", "2/3", 0.1771], ["Cd", "2d", "1/3", "2/3", 0.6824]], "relaxed_in": "r²SCAN", "before_relaxation": {"source": "a guess, made by putting other elements into another crystal's structure, and relaxing or resizing it with learned potentials", "space_group": "P-3m1", "cell": {"a": 5.271, "c": 6.473}, "sites": [["Li", "1a", 0, 0, 0], ["Yb", "1b", 0, 0, 0.5], ["Yb", "2d", "1/3", "2/3", 0.1768], ["Cd", "2d", "1/3", "2/3", 0.6817]]}}, "values": {"formation_energy_eV_per_atom": -0.271, "energy_above_hull_meV_per_atom": 6, "cohesive_energy_eV_per_atom": 1.9, "band_gap_eV": 0.0, "states_at_fermi_level_per_eV_per_atom": 1.09, "unenhanced_sommerfeld_coefficient_mJ_per_K2_per_mol_of_atoms": 2.57, "density_g_per_cm3": 7.83, "volume_Å3_per_atom": 26.55, "magnetic_order": "none", "formation_energy_with_spin_orbit_eV_per_atom": -0.277, "band_gap_with_spin_orbit_eV": 0.0, "states_at_fermi_level_with_spin_orbit_per_eV_per_atom": null, "dimensions_of_bonding": 3, "is_polar": false, "nearest_neighbours_Å": {"Yb–Cd": 3.2, "Li–Yb": 3.26}, "neighbours": {"Li": "8 Yb (2 at 3.26 and 6 at 3.28 Å)", "Yb1": "2 Li at 3.26 Å, 6 Cd at 3.29 Å and 6 Yb at 3.72 Å", "Yb2": "5 Cd (3 at 3.20, 1 at 3.22 and 1 at 3.29 Å), 3 Li at 3.28 Å and 3 Yb at 3.72 Å", "Cd": "8 Yb (3 at 3.20, 1 at 3.22 and 4 at 3.29 Å)"}, "shortest_distances_of_other_pairs_Å": {"Li–Cd": 3.7, "Cd–Cd": 3.88}, "lowest_mixture_of_other_formulas": [{"formula": "YbCd", "space_group": "Pm-3m", "share_of_atoms": 0.667, "formation_energy_eV_per_atom": -0.409, "structure_is_from": "the Materials Project"}, {"formula": "Yb", "space_group": "Im-3m", "share_of_atoms": 0.167, "formation_energy_eV_per_atom": -0.024, "lies_below_the_elements_reference": true, "structure_is_from": "the Materials Project"}, {"formula": "Li", "share_of_atoms": 0.167}], "energy_above_that_mixture_meV_per_atom": 6}, "notes_on_the_results": {"notes": ["The relaxed crystal is itself among the listed phases, one built by analogy with a form of Y₃HgCd₂.", "No lower state came from starting with parallel or opposed spins."]}, "run_times": {"relaxation_and_ground_state": ["The learned potential PET-MAD, first guess at the structure, which DFT may not use (6 atoms): 14 s on 4 vCPUs (Intel Xeon).", "r²SCAN single point, 10 runs: from 9 s (6 atoms, 288 k-points, light settings) to 28 s (6 atoms, 4×4×4 k-mesh, spin-polarised) on 4 vCPUs (Intel Xeon), summing to 2.9 min.", "r²SCAN single point (12 atoms, 144 k-points, spin-polarised, light settings): 15 s on 16 vCPUs (Intel Xeon).", "r²SCAN relaxation (6 atoms, 288 k-points, 5 steps): 17 s on 4 vCPUs (Intel Xeon).", "r²SCAN single point with band energies (6 atoms, 288 k-points, bands at 170 k-points): 19 s on 4 vCPUs (Intel Xeon).", "r²SCAN single point with density of states (6 atoms, 144 k-points, 1,152-point k-mesh for the density of states): 19 s on 4 vCPUs (Intel Xeon).", "r²SCAN+SOC single point with density of states (6 atoms, 144 k-points, 1,152-point k-mesh for the density of states): 25 s on 16 vCPUs (Intel Xeon).", "Together these used 27 vCPU-minutes."]}}